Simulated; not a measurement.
{"material": "amorphous SiO₂/largely crystalline HfO₂ with an oxide layer of 75% Rb and 25% U", "family": "dipole layers between amorphous silica and largely crystalline hafnia", "design": {"dopant": "Rb", "codopant": "U", "share": 25}, "added_cations_1e14_per_cm2": {"Rb": 5.44, "U": 1.81}, "method": "Learned potentials made this structure. NEP89 quenched the two films, and PET-MAD relaxed them, and then, with every mass set to 25 u, melted the middle of the stack at 5000 K, held it at 3200 K for 4.5 ps, cooled it to 1400 K in 9 ps and then to 100 K, and relaxed it. r²SCAN at 500 eV (PAW, Γ point, dipole correction) then relaxed it for up to 12 steps, towards 0.12 eV/Å. Atoms tagged 0 stayed where the potentials put them, and those tagged 2 moved as one body. The undoped stacks' and crystalline oxides' values were calculated beforehand in the DFT code, with the same PAW files. A threshold shift is the vacuum step of a blank, which is the same stack with a layer of HfO₂, less this stack's.", "check_against_measurements": "This method missed its check: for six elements, differences between mean shifts were 0.32 V off, where 0.25 was allowed and predicting no change gives 0.44. That supports a large change's direction, and not its size. The other quantities are unchecked. No measured shift was compared for Rb. No measured shift was compared for U.", "limits": "There is no silicon channel, gate metal or fixed charge, and the layer was put at the interface by hand. The potentials have no explicit long-range electrostatics. PET-MAD's energies favour large dipoles more than r²SCAN's do, so it probably exaggerates differences between layers. The slab's free faces can set its gap. The melt's height is fixed by an assumed volume for each oxide, which the added thickness mostly repeats.", "note": "This is one small glass. Its step scatters from glass to glass by 0.6 to 1.2 V, depending on the layer, so only the mean of many is a prediction. A state's shares are as the DFT code divides it among the atoms, and another division would give other shares.", "zero_of_the_shifts": "The blank only adds HfO₂ to HfO₂, which should shift nothing, yet its vacuum step lies 0.26 ± 0.05 V from that of the stack with no layer, for an unknown cause. So the zero of these shifts is unsure by about that much, and those from the blank were mostly more negative than the measured ones.", "threshold_shift_of_all_cells_V": {"mean": -1.321, "standard_error": 0.109, "cells": 113, "mean_from_the_stack_with_no_layer": -1.048}, "r2SCAN": {"vacuum_step_hafnia_less_silica_eV": 1.824, "slab_gap_eV": 1.568, "highest_filled_state_shares": {"Si": 0.0, "O": 0.94, "Hf": 0.06, "U": 0.0, "Rb": 0.0}, "lowest_empty_state_shares": {"Si": 0.0, "O": 0.09, "Hf": 0.0, "U": 0.9, "Rb": 0.0}, "threshold_shift_V": -3.228, "largest_force_left_eV_per_angstrom": 0.118, "dopants": {"Rb": {"effective_coordination_number": 6.53, "oxygen_bond_angstrom": 2.961, "share_of_its_oxygens_on_Si": 0.47, "share_of_its_oxygens_on_Hf": 0.44}, "U": {"effective_coordination_number": 5.09, "oxygen_bond_angstrom": 2.048, "share_of_its_oxygens_on_Si": 0.0, "share_of_its_oxygens_on_Hf": 0.73}}, "Si_O_Si_bridges": 47, "oxygens_on_one_Si": 2, "O_O_bonds": 0}, "structure_from_the_learned_potentials": {"cell_angstrom": [10.5, 10.5, 30.0], "elements": "Si O Si O O Si Si O Si O O O O Si O Si O O O O Si O Si O O Si Si Si O O O O Si O O Si O O O Si O O O Si O Si O O O O O O O Si Si O O O O O O O Si Si Si O Si O O Si O O O Hf O O O Hf Hf O Hf O O O O O O O O O O Hf O O O Hf O O O Hf O O O O O Hf O O O Hf O Hf O Hf Hf O Hf O O O O O Hf Hf O Hf Hf O O O Hf O Hf Hf O O Hf O O O Hf O Hf Hf O U Rb O O U O Rb Rb Rb O Rb O Rb O O O", "tags": "00001100011011111111101000011110101011010100110101001100111000000000110012211121221212212221111111212211222122122122121112221111221221122122211111111111111111111", "positions_angstrom": [[4.75, 7.036, 8.83], [2.42, 5.132, 6.084], [0.911, 1.338, 6.349], [9.968, 1.146, 5.58], [8.432, 0.715, 12.166], [7.361, 5.642, 9.487], [4.015, 5.354, 6.462], [6.361, 6.863, 9.04], [9.177, 10.267, 6.013], [10.326, 8.142, 10.135], [5.758, 0.512, 12.02], [8.077, 5.046, 8.183], [2.271, 3.776, 12.755], [4.35, 0.638, 11.203], [6.491, 4.57, 10.33], [0.229, 8.199, 11.744], [3.16, 4.424, 10.373], [7.326, 8.05, 12.153], [4.583, 0.645, 9.593], [2.169, 8.828, 9.44], [1.715, 4.661, 9.642], [4.184, 5.686, 8.071], [2.957, 8.464, 10.796], [8.884, 2.545, 8.295], [4.571, 6.675, 5.674], [6.017, 2.934, 6.437], [1.333, 4.062, 6.678], [7.08, 1.372, 11.608], [1.845, 7.816, 11.826], [7.418, 5.442, 12.691], [3.529, 9.786, 11.542], [9.097, 10.41, 7.653], [0.647, 3.582, 12.338], [2.568, 8.235, 5.693], [3.703, 2.051, 11.565], [8.727, 3.839, 7.322], [0.085, 9.763, 12.178], [7.044, 1.306, 9.954], [7.56, 3.459, 6.232], [8.205, 6.774, 12.029], [10.188, 4.301, 6.685], [7.008, 2.852, 12.216], [1.618, 2.688, 5.843], [0.97, 7.788, 9.046], [1.417, 6.236, 9.264], [9.988, 0.69, 11.677], [4.386, 8.223, 7.77], [0.357, 1.93, 12.191], [6.209, 0.022, 7.689], [9.854, 0.679, 10.051], [0.701, 8.116, 7.511], [10.209, 9.089, 5.493], [0.622, 4.111, 10.727], [3.531, 3.66, 11.757], [6.171, 10.5, 6.059], [0.667, 1.459, 7.949], [8.459, 6.274, 10.465], [4.881, 4.337, 12.374], [4.144, 7.44, 10.311], [5.818, 1.536, 5.598], [7.659, 10.104, 5.483], [1.819, 3.884, 8.2], [4.148, 8.184, 6.147], [5.887, 1.155, 8.799], [1.2, 8.951, 6.207], [4.926, 4.071, 6.045], [9.696, 1.158, 8.539], [5.078, 9.391, 5.558], [9.78, 7.144, 12.528], [6.465, 4.351, 11.952], [1.77, 10.483, 6.219], [5.759, 2.565, 8.008], [5.24, 5.773, 15.08], [4.315, 2.458, 24.092], [0.314, 9.461, 22.504], [6.704, 4.21, 20.814], [6.605, 2.438, 18.91], [6.119, 9.406, 17.059], [6.981, 7.708, 22.99], [1.582, 9.549, 18.802], [4.317, 5.956, 24.091], [3.172, 0.708, 24.514], [9.452, 7.663, 20.597], [5.614, 7.706, 24.462], [4.42, 7.614, 17.18], [0.317, 5.96, 22.504], [5.565, 9.46, 22.506], [7.153, 4.505, 17.055], [0.362, 4.208, 24.459], [8.091, 2.458, 22.701], [8.093, 5.958, 22.699], [2.635, 4.168, 19.036], [6.746, 7.659, 20.901], [6.615, 9.336, 19.041], [4.147, 4.422, 20.393], [5.184, 6.142, 20.552], [9.087, 2.461, 18.73], [1.46, 0.742, 20.835], [8.421, 4.208, 24.512], [0.186, 5.967, 20.296], [5.562, 2.459, 22.505], [3.173, 7.709, 24.513], [1.354, 2.491, 18.818], [1.37, 7.673, 20.9], [0.312, 2.457, 22.501], [9.566, 2.457, 24.089], [3.17, 4.208, 24.517], [3.947, 4.822, 17.5], [5.612, 4.207, 24.461], [9.569, 9.457, 24.092], [6.689, 0.719, 20.819], [9.566, 5.957, 24.089], [0.365, 0.709, 24.461], [7.919, 4.152, 19.109], [1.73, 4.208, 22.988], [2.843, 9.459, 22.702], [2.645, 0.847, 19.165], [5.565, 5.957, 22.504], [4.163, 7.782, 20.34], [9.15, 9.387, 18.798], [6.34, 6.083, 18.916], [8.423, 0.71, 24.516], [4.317, 9.458, 24.091], [6.98, 0.708, 22.991], [3.887, 2.436, 18.844], [0.192, 9.351, 20.315], [8.028, 7.699, 19.212], [4.112, 0.692, 20.653], [2.84, 2.459, 22.703], [2.844, 5.957, 22.702], [5.277, 2.5, 20.366], [5.613, 0.71, 24.463], [1.729, 0.707, 22.987], [5.179, 9.482, 20.451], [7.159, 7.686, 16.876], [8.092, 9.458, 22.708], [1.731, 7.708, 22.988], [4.696, 9.804, 15.712], [8.422, 7.705, 24.516], [0.364, 7.709, 24.46], [6.979, 4.208, 22.988], [1.492, 4.186, 20.856], [7.944, 0.708, 19.125], [0.002, 2.468, 20.367], [1.911, 8.249, 15.666], [2.945, 9.206, 16.911], [5.084, 8.114, 13.521], [1.343, 5.647, 18.684], [2.387, 0.606, 16.894], [5.666, 5.912, 16.918], [7.372, 0.4, 17.085], [9.26, 5.944, 15.564], [5.203, 2.26, 16.374], [7.749, 9.041, 9.697], [9.45, 4.218, 20.532], [2.343, 5.445, 15.11], [4.292, 10.011, 18.367], [10.155, 1.457, 16.272], [8.985, 5.951, 18.746], [10.316, 4.25, 13.466], [9.48, 0.684, 20.518]]}, "structure_after_r2SCAN": {"cell_angstrom": [10.5, 10.5, 30.0], "elements": "Si O Si O O Si Si O Si O O O O Si O Si O O O O Si O Si O O Si Si Si O O O O Si O O Si O O O Si O O O Si O Si O O O O O O O Si Si O O O O O O O Si Si Si O Si O O Si O O O Hf O O O Hf Hf O Hf O O O O O O O O O O Hf O O O Hf O O O Hf O O O O O Hf O O O Hf O Hf O Hf Hf O Hf O O O O O Hf Hf O Hf Hf O O O Hf O Hf Hf O O Hf O O O Hf O Hf Hf O U Rb O O U O Rb Rb Rb O Rb O Rb O O O", "tags": "00001100011011111111101000011110101011010100110101001100111000000000110012211121221212212221111111212211222122122122121112221111221221122122211111111111111111111", "positions_angstrom": [[4.75, 7.036, 8.83], [2.42, 5.132, 6.084], [0.911, 1.338, 6.349], [9.968, 1.146, 5.58], [8.42, 0.683, 12.144], [7.356, 5.634, 9.492], [4.015, 5.354, 6.462], [6.361, 6.863, 9.04], [9.177, 10.267, 6.013], [10.324, 8.129, 10.13], [5.742, 0.534, 12.004], [8.077, 5.046, 8.183], [2.18, 3.78, 12.706], [4.329, 0.638, 11.207], [6.487, 4.548, 10.302], [0.216, 8.173, 11.754], [3.127, 4.421, 10.362], [7.26, 8.018, 12.13], [4.581, 0.654, 9.591], [2.17, 8.828, 9.429], [1.696, 4.662, 9.63], [4.184, 5.686, 8.071], [2.945, 8.462, 10.794], [8.884, 2.545, 8.295], [4.571, 6.675, 5.674], [6.017, 2.934, 6.437], [1.333, 4.062, 6.678], [7.076, 1.362, 11.6], [1.832, 7.791, 11.796], [7.344, 5.44, 12.675], [3.524, 9.775, 11.529], [9.097, 10.41, 7.653], [0.573, 3.567, 12.258], [2.568, 8.235, 5.693], [3.632, 2.029, 11.555], [8.727, 3.839, 7.322], [0.075, 9.743, 12.161], [7.051, 1.299, 9.939], [7.56, 3.459, 6.232], [8.172, 6.762, 12.036], [10.188, 4.301, 6.685], [7.031, 2.847, 12.185], [1.618, 2.688, 5.843], [0.97, 7.788, 9.046], [1.414, 6.233, 9.229], [9.976, 0.665, 11.663], [4.386, 8.223, 7.77], [0.353, 1.91, 12.118], [6.209, 0.022, 7.689], [9.838, 0.646, 10.034], [0.701, 8.116, 7.511], [10.209, 9.089, 5.493], [0.571, 4.086, 10.644], [3.466, 3.64, 11.75], [6.171, 10.5, 6.059], [0.667, 1.459, 7.949], [8.451, 6.257, 10.472], [4.852, 4.286, 12.286], [4.128, 7.431, 10.298], [5.818, 1.536, 5.598], [7.659, 10.104, 5.483], [1.819, 3.884, 8.2], [4.148, 8.184, 6.147], [5.887, 1.155, 8.799], [1.2, 8.951, 6.207], [4.926, 4.071, 6.045], [9.696, 1.158, 8.539], [5.078, 9.391, 5.558], [9.738, 7.143, 12.514], [6.435, 4.323, 11.927], [1.77, 10.483, 6.219], [5.759, 2.565, 8.008], [4.745, 5.104, 14.862], [3.727, 1.936, 23.843], [-0.273, 8.94, 22.255], [6.11, 3.713, 20.535], [6.038, 1.902, 18.681], [5.585, 8.944, 16.801], [6.393, 7.186, 22.74], [0.985, 9.098, 18.449], [3.73, 5.435, 23.842], [2.584, 0.187, 24.265], [8.861, 7.159, 20.389], [5.026, 7.185, 24.213], [3.724, 7.08, 16.665], [-0.271, 5.438, 22.255], [4.978, 8.939, 22.256], [6.604, 3.987, 16.847], [-0.226, 3.686, 24.21], [7.503, 1.936, 22.452], [7.506, 5.437, 22.45], [2.049, 3.63, 18.83], [6.147, 7.15, 20.654], [6.06, 8.82, 18.784], [3.554, 3.886, 20.192], [4.596, 5.599, 20.314], [8.523, 1.921, 18.486], [0.877, 0.195, 20.569], [7.834, 3.687, 24.263], [-0.401, 5.446, 20.038], [4.975, 1.938, 22.256], [2.586, 7.187, 24.264], [0.786, 1.957, 18.592], [0.79, 7.158, 20.598], [-0.276, 1.935, 22.252], [8.979, 1.935, 23.839], [2.583, 3.687, 24.268], [3.41, 4.359, 17.353], [5.025, 3.685, 24.212], [8.982, 8.936, 23.843], [6.102, 0.189, 20.577], [8.978, 5.435, 23.84], [-0.223, 0.188, 24.212], [7.355, 3.603, 18.862], [1.142, 3.687, 22.739], [2.256, 8.937, 22.453], [2.078, 0.334, 18.913], [4.978, 5.436, 22.255], [3.591, 7.245, 20.062], [8.605, 8.855, 18.537], [5.744, 5.646, 18.646], [7.836, 0.188, 24.267], [3.729, 8.937, 23.842], [6.392, 0.187, 22.741], [3.322, 1.927, 18.602], [-0.353, 8.83, 20.058], [7.467, 7.192, 19.02], [3.54, 0.14, 20.371], [2.253, 1.937, 22.454], [2.256, 5.436, 22.453], [4.698, 1.974, 20.133], [5.026, 0.188, 24.214], [1.142, 0.186, 22.738], [4.617, 8.93, 20.219], [6.541, 7.2, 16.514], [7.504, 8.937, 22.459], [1.144, 7.186, 22.738], [4.212, 9.396, 15.405], [7.835, 7.184, 24.266], [-0.224, 7.188, 24.211], [6.392, 3.686, 22.738], [0.902, 3.679, 20.6], [7.366, 0.194, 18.921], [-0.578, 1.939, 20.128], [1.25, 8.088, 15.252], [2.424, 8.791, 16.562], [4.936, 7.55, 13.474], [0.735, 5.078, 18.392], [1.925, 0.202, 16.618], [5.102, 5.409, 16.69], [6.84, -0.101, 16.834], [8.772, 5.395, 15.618], [4.647, 1.797, 16.152], [7.738, 9.046, 9.753], [8.867, 3.69, 20.278], [1.721, 5.246, 15.246], [3.749, 9.452, 18.056], [9.62, 0.143, 16.279], [8.408, 5.451, 18.524], [10.136, 4.246, 13.281], [8.887, 0.157, 20.282]]}, "run_times": ["melt and quench of 2 cells with the learned potential PET-MAD, 64 runs (161 atoms): 2,244 to 7,553 s each on 4 vCPUs (AMD EPYC, Intel Xeon).", "r²SCAN relaxation, 122 runs (161 atoms): 326 to 2,683 s each on 16 vCPUs (AMD EPYC, Intel Xeon).", "HSE06 single point, 2 runs (161 atoms): 611 to 837 s each on 16 vCPUs (AMD EPYC)."]}